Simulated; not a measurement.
{"formula": "Y8PtAg2", "space_group": "C2/m", "property": "Bader charges", "method": {"name": "r²SCAN, with Bader's analysis of the density", "program": "our DFT code", "known_error": "In our tests on over 100 crystals, our DFT code's and VASP's mean charges of an element differed by 0.01 e in the median, and by about 0.3 e at most, in perchlorates, where our DFT code's match a calculation with all the electrons."}, "notes": ["Sites are numbered by element in the order of the structure's list, and are given only where an element's atoms differ by 0.05 e or more.", "A Bader charge is not an oxidation state: in a salt it's usually smaller, and in an alloy it also counts how the atoms share the space.", "Our own script averages the atoms' charges, and gives any maximum of the density on a bond between two like atoms of a non-metal or metalloid to those atoms.", "Electrons between the atoms, as in an electride, count as an atom's unless the density has a maximum there.", "The values leave out spin–orbit coupling."], "caution": "The crystal's structure or ground state is in some doubt; see the notes after the results.", "structure": {"cell": {"a": 17.7, "b": 5.223, "c": 6.837, "beta": 106.82}, "sites": [["Y", "4i", 0.0891, 0, 0.4352], ["Y", "4i", 0.1623, 0, 0.9738], ["Y", "4i", 0.2977, 0, 0.6792], ["Y", "4i", 0.4707, 0, 0.2113], ["Pt", "2a", 0, 0, 0], ["Ag", "4i", 0.3161, 0, 0.2759]], "relaxed_in": "r²SCAN", "starting_structure": "a calculated one from the Alexandria database"}, "values": {"mean_charges_e": {"Y": 1.12, "Pt": -3.43, "Ag": -2.77}, "charges_of_unlike_sites_e": {"Y1": 0.84, "Y2": 1.35, "Y3": 1.11, "Y4": 1.19}, "mean_basin_volumes_Å3": {"Y": 22.0, "Pt": 45.0, "Ag": 40.9}}, "ground_state": {"method": "r²SCAN", "program": "our DFT code", "energy_above_hull_meV_per_atom": 55, "magnetic_order": "ferromagnetic", "kind_of_order_is_decided_in_this_method": false}, "notes_on_the_results": {"notes": ["The remaining notes are on the crystal's structure and ground state.", "The magnetic order is undecided, since a rougher run with opposed spins, which are slight within the atomic spheres, ended near or below parallel spins and wasn't followed up. DFT often gives a metal weak moments that the real one lacks, so this one's may not be real."]}, "run_times": {"this_property": ["Our DFT code, r²SCAN single point with Bader charges (11 atoms, 320 k-points, spin-polarised): 54 s on 16 vCPUs (AMD EPYC)."]}}